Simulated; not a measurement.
{"material": "amorphous SiO₂/largely crystalline HfO₂ with an oxide layer of 50% Li and 50% Sc", "family": "dipole layers between amorphous silica and largely crystalline hafnia", "design": {"dopant": "Sc", "codopant": "Li", "share": 50}, "added_cations_1e14_per_cm2": {"Li": 3.63, "Sc": 3.63}, "method": "Learned potentials made this structure. NEP89 quenched the two films, and PET-MAD relaxed them, and then, with every mass set to 25 u, melted the middle of the stack at 5000 K, held it at 3200 K for 4.5 ps, cooled it to 1400 K in 9 ps and then to 100 K, and relaxed it. r²SCAN at 500 eV (PAW, Γ point, dipole correction) then relaxed it for up to 12 steps, towards 0.12 eV/Å. Atoms tagged 0 stayed where the potentials put them, and those tagged 2 moved as one body. The undoped stacks' and crystalline oxides' values were calculated beforehand in the DFT code, with the same PAW files. A threshold shift is the vacuum step of a blank, which is the same stack with a layer of HfO₂, less this stack's.", "check_against_measurements": "This method missed its check: for six elements, differences between mean shifts were 0.32 V off, where 0.25 was allowed and predicting no change gives 0.44. That supports a large change's direction, and not its size. The other quantities are unchecked. No measured shift was compared for Li. Measured with Sc alone, in other stacks: −0.05 V for a whole film of its oxide, with fixed charge taken out (Adachi et al., ECS Transactions 11(4), 157, 2007).", "limits": "There is no silicon channel, gate metal or fixed charge, and the layer was put at the interface by hand. The potentials have no explicit long-range electrostatics. PET-MAD's energies favour large dipoles more than r²SCAN's do, so it probably exaggerates differences between layers. The slab's free faces can set its gap. The melt's height is fixed by an assumed volume for each oxide, which the added thickness mostly repeats.", "note": "This is one small glass. Its step scatters from glass to glass by 0.6 to 1.2 V, depending on the layer, so only the mean of many is a prediction. A state's shares are as the DFT code divides it among the atoms, and another division would give other shares.", "zero_of_the_shifts": "The blank only adds HfO₂ to HfO₂, which should shift nothing, yet its vacuum step lies 0.26 ± 0.05 V from that of the stack with no layer, for an unknown cause. So the zero of these shifts is unsure by about that much, and those from the blank were mostly more negative than the measured ones.", "threshold_shift_of_all_cells_V": {"mean": -0.654, "standard_error": 0.082, "cells": 128, "mean_from_the_stack_with_no_layer": -0.389}, "r2SCAN": {"vacuum_step_hafnia_less_silica_eV": -1.714, "slab_gap_eV": 4.128, "highest_filled_state_shares": {"Si": 0.03, "O": 0.94, "Hf": 0.0, "Sc": 0.03, "Li": 0.0}, "lowest_empty_state_shares": {"Si": 0.0, "O": 0.4, "Hf": 0.6, "Sc": 0.0, "Li": 0.0}, "threshold_shift_V": 0.206, "largest_force_left_eV_per_angstrom": 0.103, "dopants": {"Li": {"effective_coordination_number": 2.66, "oxygen_bond_angstrom": 1.944, "share_of_its_oxygens_on_Si": 0.78, "share_of_its_oxygens_on_Hf": 0.33}, "Sc": {"effective_coordination_number": 4.4, "oxygen_bond_angstrom": 2.035, "share_of_its_oxygens_on_Si": 0.72, "share_of_its_oxygens_on_Hf": 0.39}}, "Si_O_Si_bridges": 40, "oxygens_on_one_Si": 16, "O_O_bonds": 0}, "structure_from_the_learned_potentials": {"cell_angstrom": [10.5, 10.5, 28.0], "elements": "Si O O O O O O Si O Si O O Si O Si Si O O O O O O O Si O Si Si Si O Si O O Si O Si O O O Si Si O O O O O O Si Si O O O O O O Si Si O O O O O Si Si O O O O Si O Si O Si O Hf Hf O Hf Hf Hf O O Hf Hf O O Hf Hf O Hf O O O O O O O Hf O Hf Hf O O O Hf O O O O O O Hf O O Hf O O O Hf O O O Hf O O O Hf O Hf O O O O O O O Hf Hf O Hf Hf O O O O Sc O O Li O Li Li Li Sc O O O O Sc O Sc", "tags": "0001010101010001011001101010100111000001011010011110001100101100101111101222212122212212112121222111122122112211111112222221122111212121122121111111111111111111", "positions_angstrom": [[4.192, 7.309, 6.332], [10.113, 2.678, 7.008], [5.676, 0.878, 5.21], [4.286, 4.252, 11.997], [7.445, 2.252, 6.716], [5.294, 4.509, 14.704], [2.158, 2.069, 6.487], [6.825, 7.371, 12.814], [2.629, 6.923, 6.105], [1.385, 2.379, 14.271], [1.363, 6.406, 8.433], [2.3, 5.609, 10.701], [7.486, 5.762, 8.667], [6.693, 7.176, 8.554], [5.198, 10.013, 6.029], [8.552, 0.228, 9.888], [8.448, 8.192, 6.466], [7.777, 4.984, 10.028], [8.812, 4.654, 12.444], [10.499, 6.681, 6.065], [5.989, 3.708, 5.342], [3.896, 3.594, 9.616], [9.77, 8.416, 12.662], [3.377, 1.341, 7.282], [1.034, 8.108, 10.582], [1.363, 6.176, 6.805], [1.696, 9.822, 14.295], [5.959, 2.256, 6.092], [6.421, 8.982, 12.569], [1.162, 3.162, 7.168], [6.44, 9.789, 7.051], [5.412, 6.575, 12.916], [1.091, 6.527, 10.055], [9.918, 10.326, 10.759], [8.837, 1.728, 7.313], [5.156, 6.067, 5.973], [8.263, 9.516, 8.869], [6.666, 4.734, 7.713], [5.213, 7.354, 9.17], [4.69, 5.964, 14.236], [4.788, 8.552, 5.426], [4.691, 0.363, 11.609], [4.774, 6.055, 9.989], [4.737, 2.256, 7.193], [7.202, 0.229, 10.803], [1.644, 3.34, 8.724], [6.424, 5.077, 6.118], [5.868, 9.826, 11.227], [2.927, 2.427, 13.899], [0.617, 8.929, 15.158], [0.227, 2.803, 13.214], [8.926, 6.031, 7.983], [8.643, 1.626, 8.921], [3.774, 10.405, 6.698], [6.179, 3.14, 14.836], [8.673, 5.647, 11.217], [4.245, 7.67, 7.93], [7.83, 5.786, 5.618], [5.326, 8.688, 10.155], [1.404, 4.589, 6.482], [1.469, 9.787, 12.607], [0.233, 9.129, 11.632], [8.938, 6.659, 6.473], [8.978, 0.225, 6.701], [1.093, 0.819, 14.759], [2.813, 1.052, 8.78], [10.171, 5.92, 10.582], [2.699, 2.488, 9.624], [2.348, 2.078, 11.123], [3.815, 4.91, 10.631], [7.741, 6.956, 11.529], [8.029, 9.513, 7.258], [3.093, 5.821, 14.059], [9.498, 1.762, 22.363], [4.25, 9.595, 21.262], [0.751, 8.156, 22.786], [5.999, 1.76, 22.364], [0.77, 3.294, 17.518], [9.498, 7.011, 22.362], [4.214, 9.906, 19.214], [2.5, 8.479, 20.97], [7.748, 9.598, 21.265], [2.5, 7.008, 22.359], [7.494, 1.825, 18.528], [0.746, 5.716, 22.729], [0.749, 4.345, 21.26], [9.426, 6.078, 18.564], [7.744, 5.718, 22.735], [2.544, 0.692, 18.677], [0.768, 9.855, 19.141], [7.75, 2.91, 22.789], [10.448, 5.956, 14.538], [5.999, 3.231, 20.974], [9.52, 7.503, 16.907], [7.75, 8.159, 22.79], [4.248, 8.156, 22.788], [7.748, 4.348, 21.263], [4.888, 7.055, 15.465], [7.901, 8.844, 17.11], [5.905, 0.403, 18.67], [7.747, 9.841, 19.038], [2.499, 3.228, 20.968], [4.247, 2.907, 22.788], [3.996, 8.497, 16.457], [7.744, 0.469, 22.738], [9.487, 0.509, 20.778], [9.54, 2.22, 17.14], [7.639, 7.045, 14.146], [0.752, 2.907, 22.787], [2.495, 0.504, 20.777], [2.508, 6.072, 18.608], [7.52, 7.129, 18.327], [4.291, 7.152, 18.289], [4.239, 3.362, 17.412], [9.618, 10.029, 17.25], [2.559, 4.716, 17.092], [5.836, 9.517, 17.066], [0.75, 9.595, 21.261], [9.498, 8.483, 20.974], [5.994, 0.508, 20.778], [0.746, 0.466, 22.731], [4.249, 4.346, 21.261], [2.496, 5.754, 20.776], [8.169, 9.432, 15.243], [6.005, 4.623, 17.336], [5.999, 7.008, 22.362], [5.993, 5.757, 20.776], [5.908, 6.005, 18.717], [0.751, 1.853, 18.971], [0.731, 7.153, 18.814], [4.25, 0.465, 22.733], [9.513, 4.71, 17.134], [6.0, 8.481, 20.974], [4.157, 4.631, 19.128], [9.487, 5.758, 20.777], [7.801, 3.455, 17.346], [9.46, 0.862, 18.708], [9.499, 3.232, 20.974], [2.499, 1.759, 22.361], [0.75, 8.665, 17.404], [4.249, 5.714, 22.732], [2.213, 7.248, 16.726], [7.839, 4.642, 19.121], [0.785, 4.638, 19.081], [9.438, 7.757, 14.493], [0.943, 3.528, 15.411], [2.522, 2.19, 17.222], [0.769, 3.112, 11.525], [5.721, 2.422, 16.273], [6.902, 10.157, 14.052], [9.768, 0.11, 15.433], [2.834, 0.104, 11.246], [9.525, 4.217, 14.172], [7.764, 3.518, 15.201], [2.487, 9.794, 17.239], [4.483, 1.868, 18.7], [3.187, 9.383, 14.744], [4.276, 2.33, 12.482], [5.967, 2.141, 13.616], [1.731, 5.658, 15.342]]}, "structure_after_r2SCAN": {"cell_angstrom": [10.5, 10.5, 28.0], "elements": "Si O O O O O O Si O Si O O Si O Si Si O O O O O O O Si O Si Si Si O Si O O Si O Si O O O Si Si O O O O O O Si Si O O O O O O Si Si O O O O O Si Si O O O O Si O Si O Si O Hf Hf O Hf Hf Hf O O Hf Hf O O Hf Hf O Hf O O O O O O O Hf O Hf Hf O O O Hf O O O O O O Hf O O Hf O O O Hf O O O Hf O O O Hf O Hf O O O O O O O Hf Hf O Hf Hf O O O O Sc O O Li O Li Li Li Sc O O O O Sc O Sc", "tags": "0001010101010001011001101010100111000001011010011110001100101100101111101222212122212212112121222111122122112211111112222221122111212121122121111111111111111111", "positions_angstrom": [[4.192, 7.309, 6.332], [10.113, 2.678, 7.008], [5.676, 0.878, 5.21], [4.275, 4.318, 12.001], [7.445, 2.252, 6.716], [5.119, 4.609, 14.741], [2.158, 2.069, 6.487], [6.84, 7.489, 12.797], [2.629, 6.923, 6.105], [1.377, 2.611, 14.129], [1.363, 6.406, 8.433], [2.29, 5.66, 10.694], [7.486, 5.762, 8.667], [6.693, 7.176, 8.554], [5.198, 10.013, 6.029], [8.544, 0.244, 9.864], [8.448, 8.192, 6.466], [7.761, 5.039, 10.054], [8.725, 4.805, 12.454], [10.499, 6.681, 6.065], [5.989, 3.708, 5.342], [3.892, 3.6, 9.648], [9.775, 8.554, 12.554], [3.377, 1.341, 7.282], [1.058, 8.177, 10.516], [1.363, 6.176, 6.805], [1.688, 10.064, 14.13], [5.959, 2.256, 6.092], [6.354, 9.07, 12.559], [1.162, 3.162, 7.168], [6.44, 9.789, 7.051], [5.49, 6.59, 12.868], [1.088, 6.575, 10.043], [9.957, 10.428, 10.674], [8.837, 1.728, 7.313], [5.156, 6.067, 5.973], [8.263, 9.516, 8.869], [6.666, 4.734, 7.713], [5.213, 7.354, 9.17], [4.662, 6.114, 14.172], [4.788, 8.552, 5.426], [4.692, 0.434, 11.524], [4.77, 6.062, 9.984], [4.737, 2.256, 7.193], [7.207, 0.242, 10.79], [1.644, 3.34, 8.724], [6.424, 5.077, 6.118], [5.849, 9.863, 11.18], [2.932, 2.596, 13.827], [0.62, 9.171, 14.991], [0.206, 3.004, 13.082], [8.926, 6.031, 7.983], [8.643, 1.626, 8.921], [3.774, 10.405, 6.698], [6.138, 3.3, 14.784], [8.655, 5.766, 11.206], [4.245, 7.67, 7.93], [7.83, 5.786, 5.618], [5.315, 8.709, 10.132], [1.404, 4.589, 6.482], [1.481, 9.941, 12.461], [0.258, 9.226, 11.529], [8.938, 6.659, 6.473], [8.978, 0.225, 6.701], [1.056, 1.043, 14.587], [2.813, 1.052, 8.78], [10.154, 6.016, 10.576], [2.701, 2.496, 9.619], [2.325, 2.07, 11.105], [3.788, 4.948, 10.63], [7.752, 7.097, 11.501], [8.029, 9.513, 7.258], [3.082, 6.061, 13.88], [9.48, 2.2, 22.146], [4.232, 10.033, 21.045], [0.733, 8.594, 22.57], [5.981, 2.198, 22.147], [0.763, 3.656, 17.344], [9.48, 7.449, 22.145], [4.226, 10.325, 18.996], [2.482, 8.917, 20.753], [7.73, 10.036, 21.048], [2.481, 7.446, 22.142], [7.522, 2.234, 18.428], [0.728, 6.154, 22.512], [0.731, 4.783, 21.044], [9.418, 6.46, 18.341], [7.726, 6.156, 22.518], [2.54, 1.068, 18.462], [0.742, 10.265, 18.922], [7.732, 3.348, 22.572], [10.442, 6.198, 14.39], [5.981, 3.669, 20.757], [9.506, 7.858, 16.713], [7.732, 8.598, 22.573], [4.23, 8.594, 22.571], [7.729, 4.786, 21.046], [4.846, 7.266, 15.352], [7.872, 9.219, 16.9], [5.887, 0.85, 18.414], [7.717, 10.248, 18.808], [2.481, 3.666, 20.751], [4.229, 3.345, 22.571], [4.007, 8.812, 16.277], [7.726, 0.907, 22.521], [9.469, 0.947, 20.561], [9.529, 2.591, 16.954], [7.633, 7.23, 14.155], [0.733, 3.345, 22.57], [2.476, 0.942, 20.56], [2.486, 6.462, 18.4], [7.493, 7.513, 18.106], [4.274, 7.546, 18.107], [4.224, 3.742, 17.221], [9.606, 10.394, 17.018], [2.522, 5.068, 16.907], [5.815, 9.884, 16.847], [0.731, 10.033, 21.044], [9.48, 8.921, 20.757], [5.976, 0.946, 20.561], [0.728, 0.904, 22.514], [4.231, 4.784, 21.044], [2.477, 6.192, 20.559], [8.146, 9.741, 15.028], [6.003, 4.956, 17.171], [5.981, 7.446, 22.146], [5.975, 6.195, 20.559], [5.895, 6.389, 18.497], [0.743, 2.247, 18.785], [0.712, 7.554, 18.625], [4.231, 0.903, 22.516], [9.505, 5.073, 16.92], [5.982, 8.919, 20.757], [4.132, 5.038, 18.912], [9.468, 6.196, 20.56], [7.796, 3.813, 17.207], [9.459, 1.226, 18.489], [9.48, 3.67, 20.757], [2.481, 2.197, 22.144], [0.738, 9.037, 17.205], [4.23, 6.152, 22.515], [2.198, 7.585, 16.544], [7.832, 5.064, 18.922], [0.758, 5.048, 18.873], [9.434, 7.971, 14.397], [0.944, 3.79, 15.24], [2.515, 2.544, 17.026], [0.569, 2.858, 11.336], [5.77, 2.617, 16.269], [6.831, 10.499, 13.876], [9.722, 0.363, 15.167], [2.867, 0.125, 11.113], [9.537, 4.426, 14.127], [7.697, 3.777, 15.074], [2.499, 10.122, 17.058], [4.44, 2.292, 18.554], [3.192, 9.66, 14.562], [4.259, 2.396, 12.409], [5.935, 2.246, 13.608], [1.724, 5.984, 15.168]]}, "run_times": ["melt and quench of 2 cells with the learned potential PET-MAD, 64 runs (160 atoms): 2,253 to 5,041 s each on 4 vCPUs (AMD EPYC, Intel Xeon).", "r²SCAN relaxation, 128 runs (160 atoms): 98 to 742 s each on 16 vCPUs (AMD EPYC, Intel Xeon).", "HSE06 single point, 4 runs (160 atoms): 437 to 565 s each on 16 vCPUs (AMD EPYC)."]}